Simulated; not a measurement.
{"formula": "La2YP2", "space_group": "P4/mbm", "property": "a calculation that gave no result", "of": {"calculation": "magnetocrystalline anisotropy", "settings": {"functional": "r2SCAN", "self-consistent": false}}, "method": {"name": "magnetocrystalline anisotropy, for the crystal as relaxed in r²SCAN+rVV10", "program": "dft"}, "caution": "The crystal's structure or ground state is in some doubt; see the notes after the results.", "structure": {"cell": {"a": 7.87, "c": 4.112}, "sites": [["La", "4g", 0.1478, 0.6478, 0], ["Y", "2b", 0, 0, 0.5], ["P", "4h", 0.3381, 0.8381, 0.5]], "relaxed_in": "r²SCAN+rVV10", "starting_structure": "a calculated one from the Alexandria database"}, "ground_state": {"method": "r²SCAN+rVV10", "program": "dft", "energy_above_hull_meV_per_atom": 43, "magnetic_order": "ferromagnetic", "kind_of_order_is_decided_in_this_method": false}, "notes_on_the_results": {"notes": ["The anisotropy is not settled, since the spins' response to spin–orbit coupling could not be solved.", "The remaining notes are on the crystal's structure and ground state.", "The magnetic order is undecided, since the lowest states are too close to rank with confidence. DFT often gives a metal weak moments that the real one lacks, so this one's may not be real."]}, "run_times": {"this_calculation": ["r²SCAN single point with force-theorem magnetic anisotropy, stopped by an error (10 atoms, 225 k-points, spin-polarised): 30 s on 16 vCPUs (AMD EPYC)."]}}